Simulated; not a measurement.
{"formula": "Ca2YTaO6", "space_group": "Pc", "property": "Bader charges", "method": {"name": "r²SCAN, with Bader's analysis of the density", "program": "our DFT code", "known_error": "In our tests on over 100 crystals, our DFT code's and VASP's mean charges of an element differed by 0.01 e in the median, and by about 0.3 e at most, in perchlorates, where our DFT code's match a calculation with all the electrons."}, "notes": ["A Bader charge is not an oxidation state: in a salt it's usually smaller, and in an alloy it also counts how the atoms share the space.", "Our own script averages the atoms' charges, and gives any maximum of the density on a bond between two like atoms of a non-metal or metalloid to those atoms.", "The values leave out spin–orbit coupling.", "The remaining notes are on the crystal's structure and ground state.", "In a wide-gap oxide of Ti, V, Nb, Ta, Mo or W, the gap in r²SCAN is typically 0 to 15% below the measured edge of absorption, by our tests."], "values": {"mean_charges_e": {"Ca": 1.59, "Y": 2.23, "Ta": 3.0, "O": -1.4}, "mean_basin_volumes_Å3": {"Ca": 11.6, "Y": 12.7, "Ta": 8.9, "O": 14.3}}, "structure": {"cell": {"a": 5.54, "b": 5.838, "c": 9.725, "beta": 124.04}, "sites": [["Ca", "2a", 0, 0.1978, 0], ["Ca", "2a", 0.2318, 0.2483, 0.7465], ["Y", "2a", 0.4541, 0.3093, 0.4827], ["Ta", "2a", 0.7346, 0.2425, 0.2492], ["O", "2a", 0.0921, 0.0699, 0.3127], ["O", "2a", 0.3939, 0.4144, 0.2074], ["O", "2a", 0.5113, 0.0538, 0.6743], ["O", "2a", 0.6227, 0.3191, 0.0226], ["O", "2a", 0.8268, 0.182, 0.4792], ["O", "2a", 1.0003, 0.485, 0.8339]], "relaxed_in": "r²SCAN", "starting_structure": "a guess, made by putting other elements into another crystal's structure, and relaxing or resizing it with learned potentials"}, "ground_state": {"method": "r²SCAN", "program": "our DFT code", "energy_above_hull_meV_per_atom": 15, "magnetic_order": "none"}, "notes_on_the_results": {"notes": ["The remaining notes are on the crystal's structure and ground state.", "Another structure of this formula, one from Alexandria in space group P2_1/c, lies 13 meV per atom below the crystal."]}, "run_times": {"this_property": ["Our DFT code, r²SCAN single point with Bader charges (20 atoms, 150 k-points): 17 s on 16 vCPUs (AMD EPYC)."]}}